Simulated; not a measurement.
{"property": "how strain changes a hop's barrier", "host": "β-Ga2O3", "formula": "Ga2O3", "defect": "an interstitial Ni", "symbol": "Ni_i", "method": "Plane-wave PAW DFT, in a supercell of 170 sites with one k-point away from Γ, Gaussian smearing of 0.01 eV and no symmetry, at 0 K and without vibrations, dispersion or spin–orbit coupling. The starts are the lowest form and the highest saddle of the lowest path for long-range travel that a search with elastic bands had found in r²SCAN, without strain and with an older build. r²SCAN relaxed the atoms to 0.005 eV/Å without strain, and to 0.01 at each strain of the series. The saddle, to twice those forces, came from a minimum-mode search that tested its curvature and order once but not its ends, and was mostly followed by relaxations across that mode and our own Newton steps along it. HSE06 and PBEsol each moved the atoms again, without strain. Each method has its own lattice and elastic constants, and its cutoff's middle is 570 eV in r²SCAN, 510 eV in HSE06 and 510 eV in PBEsol. Each relaxed cell was searched for lower electronic states, with an open shell's net spin held. A strained one starts from the unstrained structure and magnetic order, so another form may come lower under strain. Dipoles come from the stress less the perfect supercell's, averaged over the defect's own symmetry. Charged formation energies have Kumagai and Oba's correction, with r²SCAN's static permittivity and its slope in the strain. Their dipoles take the band edge's own slope, in place of the program's estimated offset. A barrier is a plain difference of energies.", "known_error": "This kind missed its check against measurements. The main methods missed five measured migration volumes, all small, by 93% of their mean size on average. Only one was in a host with a gap, germanium, where r²SCAN has the right sign but over twice the size. No saddle's anisotropy was checked. A migration volume can depend on the supercell's size, mostly in oxides and Ge. In r²SCAN a larger supercell changed 13 of 77 migration volumes by over 10% and 0.5 Å³, with a median of 19% among those. Ten of them were among the 32 in oxides, and two among the five in Ge.", "definitions": "Strain and stress are positive in tension. The conventional cell's a lies along x and its b in the plane of x and y, and tensors are listed as xx, yy, zz, yz, xz and xy. The elastic dipole is minus the formation energy's slope in the strain, with the atoms' chemical potentials fixed. The relaxation volume is that energy's slope in the pressure, where 1 Å³ is 6.24 meV/GPa. It's the crystal's change of volume at a fixed number of sites. An atom's listed neighbours are only its nearest, and may leave out bonds that are over about a tenth longer. A charged defect's values depend on where its electrons go, and have the Fermi level tied to the valence band's top unless they name the conduction band. Where a strain splits either edge, dipoles and slopes take its mean. The barrier is the saddle's energy over the lowest form's, which needn't lie beside it, and leaves out the defect's formation. The migration dipole is the saddle's less the mean over the lowest form's orientations, and a positive migration volume means that pressure raises the barrier. Under biaxial strain the crystal is a film on the named plane with a free face, and under uniaxial stress a bar along the named direction with free sides, both by linear elasticity.", "notes": ["In its lowest form the added Ni has taken a site of Ga, and the lattice nearby has made room for the Ga that it ousted.", "Another form lay within 0.15 eV of the lowest, and could fall below it under strain.", "This charge needn't be the stable one at a given Fermi level.", "Without strain, one such path runs only along one line, or any equivalent one, and the search found none as low that spreads further.", "All the methods share a supercell and k-point that needn't have the host's symmetry. Where an unpaired electron has nearly equal orbitals to choose from, that can pick one or turn the dipole."], "host_crystal": {"space_group": "C2/m", "a_b_c_Å": {"r²SCAN": [12.256, 3.04, 5.809], "HSE06": [12.279, 3.042, 5.808], "PBEsol": [12.279, 3.047, 5.81]}, "β_in_r²SCAN_degrees": 103.8, "volume_per_atom_Å3": {"r²SCAN": 10.51, "HSE06": 10.53, "PBEsol": 10.56}, "bulk_modulus_GPa": {"r²SCAN": 181, "HSE06": 181, "PBEsol": 168}, "elastic_constants_in_r²SCAN_GPa": {"C11": 243, "C12": 126, "C13": 138, "C15": -20, "C22": 355, "C23": 84, "C25": 13, "C33": 355, "C35": 9, "C44": 55, "C46": 19, "C55": 74, "C66": 99}, "band_gap_eV": {"r²SCAN": 3.02, "HSE06": 4.19, "PBEsol": 2.23}, "gap_under_pressure_meV_per_GPa": {"r²SCAN": 45.0, "HSE06": 46.3, "PBEsol": 45.6}}, "lowest_form": {"charge": 2, "net_spin_μB": 2, "structure_in_r²SCAN": {"point_group_within_0.04_Å": "m", "in_words": "One Ni has 3 O at 1.89 to 1.96 Å, 1 O at 2.17 Å and 1 Ga at 2.35 Å, and lies 0.53 Å from a site of Ga, which in the perfect crystal has 6 neighbours at a mean 2.00 Å. One Ga lies between the sites, with 4 O at 1.81 to 1.94 Å. One Ga lies between the sites, with 4 O at 1.82 to 1.87 Å and 1 Ni at 2.35 Å. A site of Ga, which in the perfect crystal has 4 neighbours at a mean 1.84 Å, is empty, with 1 O at 1.75 Å and 3 O at 1.90 to 1.97 Å from its middle. The largest moments, in μB, are 1.63 on Ni.", "nearest_atoms_Å": ["Ga -2.14 -0.01 0.57", "Ga 0.66 0.01 0.43", "Ni 2.52 0.00 -1.01", "O -0.66 0.00 1.71", "O -2.10 -1.56 -0.35", "O -2.09 1.55 -0.34", "O 0.38 0.00 -1.36", "O 1.77 -1.48 0.65", "O 1.76 1.50 0.65", "O 4.24 0.01 -0.24", "O -4.08 0.00 0.59", "O 2.40 -1.64 -2.08", "O 2.39 1.64 -2.08"]}, "Bader_charges_and_volumes_in_r²SCAN": "Ni +1.25 e and 8.7 Å³; Ga +1.95 e and 7.3 Å³; Ga +1.88 e and 8.2 Å³; the perfect host's Ga +1.99 e and 7.7 Å³; the perfect host's O -1.33 e and 12.4 Å³", "elastic_dipole_eV": {"r²SCAN": [19.5, 11.8, 18.6, 0.0, -0.2, 0.0], "HSE06": [20.3, 12.4, 18.7, 0.0, -0.1, 0.0], "PBEsol": [17.2, 10.6, 17.7, 0.0, 0.2, 0.0]}, "relaxation_volume_Å3": {"r²SCAN": 15.1, "HSE06": 15.6, "PBEsol": 14.7}, "relaxation_volume_with_the_Fermi_level_at_the_conduction_band_Å3": {"r²SCAN": 29.5, "HSE06": 30.4, "PBEsol": 29.4}}, "saddle": {"charge": 2, "net_spin_μB": 2, "structure_in_r²SCAN": {"point_group_within_0.04_Å": "1", "in_words": "One Ni lies between the sites, with 2 O at 1.84 Å and 3 Ga at 2.50 to 2.66 Å. The host's other largest moves are Ga by 0.37 Å, O by 0.36 Å, O by 0.35 Å and O by 0.35 Å. The largest moments, in μB, are 1.59 on Ni.", "nearest_atoms_Å": ["Ni 0.00 0.00 0.00", "O -1.52 -0.84 0.60", "O 1.56 0.82 -0.50", "O -0.33 -0.57 -2.13", "Ga -1.99 -0.83 -1.26", "Ga 1.98 0.79 1.37", "Ga 1.76 -0.78 -1.84"]}, "Bader_charges_and_volumes_in_r²SCAN": "Ni +1.15 e and 9.5 Å³", "elastic_dipole_eV": {"r²SCAN": [18.0, 11.3, 4.6, -0.3, 2.8, 5.8], "HSE06": [18.7, 12.4, 3.9, 0.6, 3.3, 5.9], "PBEsol": [15.5, 9.7, 5.6, -0.6, 2.4, 5.2]}, "relaxation_volume_Å3": {"r²SCAN": 11.2, "HSE06": 11.4, "PBEsol": 10.8}, "relaxation_volume_with_the_Fermi_level_at_the_conduction_band_Å3": {"r²SCAN": 25.6, "HSE06": 26.3, "PBEsol": 25.4}}, "hop": {"largest_moves_between_its_ends": "Ni by (0.3, -1.5, -0.7) Å", "barrier_eV": {"r²SCAN": 0.53, "HSE06": 0.63, "PBEsol": 0.43}, "migration_dipole_eV": {"r²SCAN": [-1.5, -0.5, -14.1, -0.3, 3.0, 5.8], "HSE06": [-1.6, -0.1, -14.8, 0.6, 3.3, 5.9], "PBEsol": [-1.7, -0.9, -12.1, -0.6, 2.2, 5.2]}, "migration_volume_Å3": {"r²SCAN": -4.0, "HSE06": -4.2, "PBEsol": -3.9}, "slopes_of_the_barrier": {"meV_per_%_of_biaxial_strain": {"(0 0 1)": {"r²SCAN": -73, "HSE06": -78, "PBEsol": -56}}, "meV_per_%_of_strain_under_uniaxial_stress": {"[1 0 0]": {"r²SCAN": -43, "HSE06": -42, "PBEsol": -34}}}, "classical_rates_with_an_assumed_prefactor_of_1e13_per_s": {"at_400_°C": {"log10_of_hops_per_s": {"r²SCAN": 9.0, "HSE06": 8.3, "PBEsol": 9.8}, "factor_at_1_GPa_of_pressure": {"r²SCAN": 1.5, "HSE06": 1.6, "PBEsol": 1.5}, "range_of_the_methods_in_decades": 1.5}, "at_1000_°C": {"log10_of_hops_per_s": {"r²SCAN": 10.9, "HSE06": 10.5, "PBEsol": 11.3}, "factor_at_1_GPa_of_pressure": {"r²SCAN": 1.3, "HSE06": 1.3, "PBEsol": 1.3}, "range_of_the_methods_in_decades": 0.8}}}, "agreement_of_the_methods": "Each of the defect's volumes and slopes has 3 methods. Of the 7 that aren't close to zero, they agree on every sign, and their range is a median 6% of the largest size. With r²SCAN in a supercell of 340 sites with its own shape and k-point, the migration volume is -4.0 Å³ against -4.0, which differs by 1% of the host's volume per atom. Its dipole's components change by up to 0.6 eV and its principal values by 0.4, of at most 14.9. The barrier there is 0.50 eV against 0.53, a change of 6%.", "series_in_r²SCAN": {"hydrostatic_pressure": {"volume_change_%": [-1.5, 0.0, 1.5], "pressure_GPa": [2.8, 0.0, -2.63], "lowest_form": {"mean_distance_from_Ni_to_its_3_nearest_O_Å": [1.926, 1.934, 1.942]}, "saddle": {"mean_distance_from_Ni_to_its_2_nearest_O_Å": [1.833, 1.839, 1.844]}, "barrier_eV": [0.469, 0.534, 0.602]}, "biaxial_strain_on_(0 0 1)": {"strain_%": [-2.0, -1.0, 0.0, 1.0, 2.0], "stress_GPa": [-6.97, -3.54, 0.0, 3.55, 7.05], "volume_change_per_unit_strain": 1.37, "lowest_form": {"mean_distance_from_Ni_to_its_3_nearest_O_Å": [1.92, 1.925, 1.934, 1.944, 1.955]}, "saddle": {"mean_distance_from_Ni_to_its_2_nearest_O_Å": [1.823, 1.83, 1.839, 1.849, 1.859]}, "barrier_eV": [0.777, 0.626, 0.534, 0.471, 0.424]}, "uniaxial_stress_along_[1 0 0]": {"strain_%": [-1.0, 0.0, 1.0], "stress_GPa": [-1.54, 0.0, 1.56], "volume_change_per_unit_strain": 0.38, "lowest_form": {"mean_distance_from_Ni_to_its_3_nearest_O_Å": [1.93, 1.934, 1.938]}, "saddle": {"mean_distance_from_Ni_to_its_2_nearest_O_Å": [1.835, 1.839, 1.841]}, "barrier_eV": [0.58, 0.534, 0.493]}}, "run_times": ["r²SCAN relaxation and search for lower states of the perfect supercell, in the DFT code (170 atoms): 139 s on 8 vCPUs (AMD EPYC).", "r²SCAN relaxation and search for lower states, in the DFT code (171 atoms): 517 s on 8 vCPUs (Intel Xeon).", "r²SCAN relaxations and searches for lower states under strain of the perfect supercell, in the DFT code, 3 runs (170 atoms): 254 to 506 s each on 8 vCPUs (AMD EPYC).", "r²SCAN relaxations and searches for lower states under strain, in the DFT code (171 atoms): 3,991 s on 8 vCPUs (Intel Xeon).", "r²SCAN saddle search and search for lower states, in the DFT code (171 atoms): 3,805 s on 8 vCPUs (AMD EPYC).", "r²SCAN saddle searches and searches for lower states under strain, in the DFT code (171 atoms): 2,432 s on 8 vCPUs (AMD EPYC).", "HSE06 relaxation and search for lower states of the perfect supercell, in the DFT code (170 atoms): 29 s on one H200.", "HSE06 relaxation and search for lower states, in the DFT code (171 atoms): 30 s on one H200.", "HSE06 saddle search and search for lower states, in the DFT code (171 atoms): 34 s on one H200.", "PBEsol relaxation and search for lower states of the perfect supercell, in the DFT code (170 atoms): 99 s on 8 vCPUs (AMD EPYC).", "PBEsol relaxation and search for lower states, in the DFT code (171 atoms): 149 s on 8 vCPUs (AMD EPYC).", "PBEsol saddle search and search for lower states, in the DFT code (171 atoms): 495 s on 8 vCPUs (Intel Xeon).", "r²SCAN relaxation and search for lower states of the perfect supercell, in the DFT code (340 atoms): 209 s on 32 vCPUs (Intel Xeon).", "r²SCAN relaxation and search for lower states, in the DFT code (341 atoms): 311 s on 32 vCPUs (AMD EPYC).", "r²SCAN saddle search and search for lower states, in the DFT code (341 atoms): 423 s on 32 vCPUs (AMD EPYC)."]}